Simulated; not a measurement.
{"molecule": "MoCl2(NH2)", "what": "The cross section and rate for the ionisation of amidodichloromolybdenum by electrons, with its polarisability, in the gas", "formula": "H2Cl2MoN", "ligands": {"NH2": "amido"}, "about": "Each species is calculated as one molecule in vacuum, in its lowest form found. Molecules are chosen to fill series, and some have never been made.", "series": ["The ions of MCl2(NH2), in the gas", "The ions of Mo(NH2)X2, in the gas", "The ions of MoCl2X, in the gas", "The ions of MoClₙ(NH2), in the gas", "The ions of MoCl₃₋ₙ(NH2)ₙ, in the gas"], "method": {"structure": "The lowest form found of the neutral, a quartet, from starts that the learned potential OrbMol-v2 proposed. It was relaxed in ωB97X-D3(BJ), in PySCF.", "cross_section": "The binary-encounter-Bethe (BEB) model of Kim and Rudd (Phys. Rev. A 50, 3954), a formula with no fitted constant, on the binding and kinetic energies of Hartree–Fock orbitals from PySCF 2.15.1. Those are in def2-TZVP. The level with the largest share (86%) of the orbital that ωB97X-D3(BJ)'s ion lacks is moved to ωB97M-V's vertical ionisation energy, as is any that lies above that, and the others keep Hartree–Fock's energies, which are often too deep. The rates depend strongly on those levels, so they're rougher than the peak. It's the total over all the ions that a collision gives, but leaves out excitation followed by autoionisation. Orbitals of like energies are listed together. Atoms beyond Ne have that basis uncontracted, and SBKJC core potentials, after Huo and Kim (Chem. Phys. Lett. 319, 576). Ionisation from those cores is left out.", "on_G₀W₀'s_levels": "The same sum, on ωB97X-D3(BJ)'s orbitals in that basis, with their binding energies from PySCF's G₀W₀ (density-fitted, by analytic continuation), and with no level moved. Each estimates a band of the photoelectron spectrum, without spin–orbit coupling, though beyond about 20 eV a real band often breaks up into satellites. Levels that DFT puts deeper than 40 eV only keep DFT's energies, and are marked so. A level's make-up is Löwdin's, in the free atoms' orbitals. Each spin has levels of its own, which only roughly stand for the ion's multiplets.", "dipole_and_polarisability": "ωB97M-V without its VV10 term, in PySCF, with all electrons in x2c-TZVPPall and diffuse functions. The polarisability is the electronic part alone, from the dipole in small static fields."}, "checks_against_measurements": ["On 1 measured peak cross section of a transition metal's compound, BEB on Hartree–Fock's levels is off by 0.30 Å² (2.0%), but that is too few to judge. BEB on G₀W₀'s levels is off by 9.7%.", "The rates, and the cross sections away from the peak, aren't checked.", "On 23 measured first photoelectron bands of transition metals' compounds (mostly closed shells), G₀W₀ is off by a mean of 0.25 eV (2.6%) and at most 0.7 eV, which passes the limit of 5% that was set beforehand. Their deeper levels aren't checked.", "On 16 measured polarisabilities (of hydrides, halides, three metallocenes and OsO4), ωB97M-V is off by a mean of 0.31 Å³ (3.6%), which passes the limit of 6% that was set beforehand, as do its trends. It had no case like this one, so this counts as unchecked."], "vertical_ionisation_energy_eV": {"ωB97M-V": 8.7, "PBE0-D3(BJ)": 8.58, "r²SCAN-D4": 8.33, "B2GP-PLYP-D3(BJ)": 8.48, "CCSD(T)": 8.56}, "Hartree–Fock_orbitals_[binding_eV,kinetic_eV,electrons]": [[10.6, 43.3, 1, "moved to the ionisation energy"], [11.2, 34.0, 1], [11.2, 42.1, 1], [11.5, 44.0, 1], [12.0, 30.7, 1], [12.4, 22.3, 2], [12.5, 23.7, 2], [12.7, 22.8, 1], [12.7, 30.3, 1], [13.6, 35.7, 1], [13.9, 29.8, 1], [14.1, 25.5, 1], [14.2, 30.0, 1], [14.5, 37.2, 1], [14.6, 30.6, 1], [16.3, 44.8, 2], [18.9, 35.7, 2], [28.8, 15.8, 4], [31.1, 51.2, 2], [47.8, 51.6, 1], [50.2, 50.0, 2], [54.5, 49.9, 2], [55.8, 49.6, 1], [81.5, 33.2, 1], [85.7, 32.6, 1], [424.0, 601.9, 2]], "BEB_cross_section_Å²": {"10 eV": 0.0987, "12 eV": 0.343, "15 eV": 1.87, "20 eV": 5.02, "30 eV": 9.12, "50 eV": 12.4, "70 eV": 13.1, "100 eV": 12.7, "200 eV": 10.1, "500 eV": 5.93, "1000 eV": 3.59}, "its_peak": {"eV": 74, "Å²": 13.1}, "BEB_rate_coefficient_for_Maxwellian_electrons_m³_per_s": {"kT = 2 eV": {"value": 3e-16, "with_the_methods'_highest_and_lowest_ionisation_energies": [3e-16, 3.3e-16]}, "kT = 3 eV": {"value": 2.6e-15, "with_the_methods'_highest_and_lowest_ionisation_energies": [2.6e-15, 2.7e-15]}, "kT = 5 eV": {"value": 1.7e-14, "with_the_methods'_highest_and_lowest_ionisation_energies": [1.7e-14, 1.8e-14]}, "kT = 10 eV": {"value": 9.2e-14, "with_the_methods'_highest_and_lowest_ionisation_energies": [9.2e-14, 9.3e-14]}}, "on_G₀W₀'s_levels": {"G₀W₀_levels_[binding_eV,kinetic_eV,electrons,make-up]": [[8.7, 49.3, 1, "60% Mo 4d, 39% Cl 3p"], [9.3, 43.0, 1, "72% Mo 4d"], [9.3, 52.2, 1, "76% Mo 4d"], [10.8, 34.5, 2, "52% N 2p, 46% Cl 3p"], [11.7, 22.8, 2, "92% Cl 3p"], [11.7, 26.7, 2, "80% Cl 3p"], [11.9, 23.7, 2, "92% Cl 3p"], [12.1, 26.1, 1, "81% Cl 3p"], [12.5, 29.7, 1, "61% Cl 3p, 38% Mo 4d"], [12.9, 30.7, 1, "58% Cl 3p, 25% Mo 4d"], [13.1, 26.1, 1, "81% Cl 3p"], [13.2, 31.9, 1, "54% Cl 3p, 30% Mo 4d"], [13.4, 28.4, 1, "73% Cl 3p, 21% Mo 4d"], [14.8, 45.9, 2, "63% N 2p, 20% Mo 4d"], [17.5, 36.3, 2, "64% N 2p, 30% H 1s"], [24.2, 16.0, 4, "91% Cl 3s"], [27.0, 52.0, 2, "62% N 2s, 29% H 1s"], [44.1, 51.1, 1, "100% Mo 4p", "DFT's"], [45.7, 49.9, 2, "98% Mo 4p", "DFT's"], [47.6, 50.0, 3, "98% Mo 4p", "DFT's"], [72.6, 33.2, 1, "98% Mo 4s", "DFT's"], [74.5, 33.1, 1, "98% Mo 4s", "DFT's"], [392.9, 601.4, 2, "100% N 1s", "DFT's"]], "BEB_cross_section_Å²": {"10 eV": 0.176, "12 eV": 0.765, "15 eV": 3.06, "20 eV": 6.72, "30 eV": 11.3, "50 eV": 14.8, "70 eV": 15.3, "100 eV": 14.8, "200 eV": 11.5, "500 eV": 6.7, "1000 eV": 4.04}, "its_peak": {"eV": 70, "Å²": 15.3}, "BEB_rate_coefficient_for_Maxwellian_electrons_m³_per_s": {"kT = 2 eV": 5e-16, "kT = 3 eV": 3.9e-15, "kT = 5 eV": 2.4e-14, "kT = 10 eV": 1.2e-13}, "agreement": "Its first level, at 8.68 eV, is within 1% of ωB97M-V's vertical ionisation energy without its spin–orbit shift. Its peak is 17% above that on Hartree–Fock's levels, and its rate at kT = 3 eV is 53% above theirs."}, "in_ωB97M-V": {"dipole_moment_D": 3.54, "mean_polarisability_Å³": 11.8}, "atoms_in_ωB97X-D3(BJ)_Å": "Mo 0.000 0.000 0.000; Cl 0.625 -2.135 -0.462; Cl -0.668 1.515 -1.556; N 0.039 0.557 1.813; H 0.842 0.975 2.267; H -0.740 0.474 2.455", "run_times": ["ωB97X-D3(BJ) relaxations of a neutral species, with its vibrations, and its single points in four functionals and with spin–orbit coupling, and its ions at that structure, its Hartree–Fock orbitals and its dipole in small fields, in PySCF (6 atoms): 1,079 s on 4 vCPUs (Intel Xeon).", "ωB97X-D3(BJ) single points of a neutral and its cation, with the neutral's Hartree–Fock orbitals and G0W0 levels, in PySCF (6 atoms): 55 s on 4 vCPUs (Intel Xeon)."]}